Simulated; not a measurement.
{"formula": "CaMn2As2", "space_group": "P-3m1", "property": "band gap", "method": {"name": "HSE06, without phonons or spin–orbit coupling", "program": "dft", "known_error": "We have no test on such magnets, and in our tests on 44 magnetic insulators of 3d metals HSE06 missed the measured gap by 0.7 eV on average."}, "notes": ["HSE06 can hold up moments and open a false gap in a compound that is really a metal, as many with one d electron or a mixed valence are.", "The remaining notes are on the crystal's structure and ground state.", "A non-collinear magnetic order, of which none was calculated, may be lower.", "r²SCAN can choose the wrong magnetic order, or give one to a crystal that really has none."], "caution": "The crystal's structure or ground state is in some doubt; see the notes after the results.", "structure": {"cell": {"a": 4.225, "c": 6.969}, "sites": [["Ca", "1a", 0, 0, 0], ["Mn", "2d", "1/3", "2/3", 0.3797], ["As", "2d", "1/3", "2/3", 0.7414]], "relaxed_in": "r²SCAN", "starting_structure": "a calculated one from the Materials Project"}, "values": {"band_gap_eV": 1.0, "gap_type": "indirect", "valence_top_at": "Γ", "conduction_bottom_at": "M", "least_direct_gap_eV": 2.14, "least_direct_gap_at": "Γ"}, "ground_state": {"method": "r²SCAN", "program": "dft", "energy_above_hull_meV_per_atom": 0, "band_gap_eV": 0.39, "magnetic_order": "antiferromagnetic"}, "notes_on_the_results": {"notes": ["The remaining notes are on the crystal's structure and ground state.", "Learned potentials relaxed some other structures of this formula and put them higher, and DFT didn't calculate them, so one may still be lower.", "In rougher runs, whose k-points may differ, another magnetic order has nearly the lowest one's energy, and a gap in r²SCAN that is about 0.6 eV wider."]}, "run_times": {"this_property": ["HSE06 single point with band energies (5 atoms, 75 k-points, bands at 2 k-points, spin-polarised): 36 s on 16 vCPUs (Intel Xeon).", "HSE06 single point (5 atoms, 75 k-points, spin-polarised): 16 s on 16 vCPUs (AMD EPYC).", "Together these used 14 vCPU-minutes."]}}